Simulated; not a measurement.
{"formula": "AgAlS2", "space_group": "I-42d", "property": "the gap and the moments in a hybrid functional", "method": {"name": "a hybrid functional, starting from the crystal as relaxed in r²SCAN", "program": "dft", "settings": {"hybrid": "PBE0"}, "run_in": "PBE0", "as_run": ["The DFT code calculated the crystal as relaxed in r²SCAN, with no atom moved, in PBE0, which has 25% exact exchange at every range, with the rest of exchange and correlation from PBE."], "in_general": "Bands and any moments are made self-consistent in the hybrid from the ground state's magnetic order, with atoms held and without spin–orbit coupling. The less a crystal screens, the more exact exchange it needs. In our tests against 125 nonmagnetic solids' measured gaps, HSE06 was mostly nearer where PBE0 gave under 5 eV, which averaged 0.5 too wide. PBE0 was nearer above. Beyond 6.5 eV both fell short. The DFT code gives the levels and the moments, and our own scripts find the band edges among them."}, "notes": ["The DFT code calculated the crystal as relaxed in r²SCAN, with no atom moved, in PBE0, which has 25% exact exchange at every range, with the rest of exchange and correlation from PBE."], "values": {"band_gap_by_PBE0_in_eV": 3.85}, "structure": {"cell": {"a": 5.732, "c": 10.34}, "sites": [["Ag", "4a", 0, 0, 0], ["Al", "4b", 0, 0, 0.5], ["S", "8d", 0.2953, 0.25, 0.125]], "relaxed_in": "r²SCAN", "starting_structure": "a measured one from the Crystallography Open Database"}, "notes_on_the_results": {"notes": ["Band gap (PBE0): 3.85 eV, direct, at Γ. The valence bands are as high at a point near k = (0.57, 0, 0), to within 0.01 eV. r²SCAN's own gap is 2.50 eV, and its least direct gap is 2.52 eV. Here k is in the reciprocal axes of the conventional cell."]}, "run_times": {"this_calculation": ["PBE0 single point with band energies (8 atoms, 75 k-points, bands at 5 k-points): 23 s on 16 vCPUs (AMD EPYC)."]}}